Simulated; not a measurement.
{"formula": "C14H22N2Sn", "space_group": "Cmcm", "property": "band gap", "method": {"name": "HSE06, without phonons or spin–orbit coupling, but for the values that name the coupling", "program": "dft", "known_error": ""}, "notes": ["HSE06's band edges were sought on its k-mesh, at points where the ground state's bands lie at or near their edges, and where its own levels pointed to a narrower gap. So a place that symmetry doesn't fix is usually taken from those bands, and is only rough.", "The change that spin–orbit coupling makes to the gap is from HSE06 made self-consistent with it.", "Coordinates of k are in the reciprocal axes of the conventional cell."], "structure": {"cell": {"a": 6.793, "b": 10.517, "c": 19.386}, "sites": [["N", "8f", 0, 0.1608, 0.1815], ["H", "8f", 0, 0.0782, 0.6228], ["H", "8f", 0, 0.2793, 0.6865], ["H", "8f", 0, 0.3406, 0.0368], ["H", "16h", 0.1306, 0.3672, 0.1143], ["H", "16h", 0.1809, 0.1443, 0.0164], ["H", "16h", 0.2051, 0.0243, 0.0791], ["H", "16h", 0.1837, 0.3266, 0.5928], ["Sn", "4c", 0, 0.3154, 0.25], ["C", "8f", 0, 0.0432, 0.2126], ["C", "8f", 0, 0.0748, 0.6785], ["C", "8f", 0, 0.1792, 0.106], ["C", "8f", 0, 0.1898, 0.7142], ["C", "8f", 0, 0.3223, 0.0922], ["C", "16h", 0.1864, 0.1259, 0.0718]], "relaxed_in": "r²SCAN+rVV10", "starting_structure": "a measured one from the Crystallography Open Database"}, "values": {"band_gap_eV": 2.52, "gap_type": "indirect", "valence_top_at": "Γ", "conduction_bottom_at": "zone-boundary point k = (0.5, 0.5, 0)", "least_direct_gap_eV": 3.05, "least_direct_gap_at": "near k = (0.29, 0, 0)", "band_gap_with_spin_orbit_eV": 2.52, "least_direct_gap_with_spin_orbit_eV": 3.03}, "ground_state": {"method": "r²SCAN+rVV10", "program": "dft", "energy_above_hull_meV_per_atom": 113, "band_gap_eV": 2.0, "band_gap_with_spin_orbit_eV": 1.99, "magnetic_order": "none"}, "run_times": {"this_property": ["HSE06 single point with band energies (78 atoms, 16 k-points, bands at 3 k-points): 26 s on 32 vCPUs (Intel Xeon).", "HSE06 single point with band energies (78 atoms, 9 k-points, bands at 2 k-points): 33 s on 16 vCPUs (Intel Xeon).", "HSE06+SOC single point with band energies (78 atoms, 9 k-points, bands at 2 k-points): 78 s on 32 vCPUs (Intel Xeon).", "Together these used 64 vCPU-minutes."]}}